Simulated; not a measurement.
{"formula": "C12H17NO4S", "space_group": "P2_1", "property": "electric field gradients and quadrupole couplings", "method": {"name": "r²SCAN+rVV10", "program": "dft", "known_error": "In our tests on 74 crystals, 83 quadrupole couplings of various elements lay typically 10% from the measured ones, and within 25% four times in five, though small ones can be far off."}, "notes": ["The gradients are for atoms at rest. Vzz is the tensor's principal value of largest size. A coupling is the size of eQVzz/h, for the isotope's tabulated quadrupole moment Q (Stone, IAEA, INDC(NDS)-0833, 2021). A site's number counts its element's sites in the structure's order.", "Our tests had no ²H, and no ¹⁴N in a molecule. Where water or a CH₃, NH₃ or NH₄ group turns, a measured coupling is an average, and can be far smaller.", "The remaining notes are on the crystal's structure and ground state.", "In a crystal of molecules, the gap in r²SCAN+rVV10 was typically 35 to 45% narrower than by G₀W₀ in our tests."], "caution": "Some of these results are doubtful; see the notes after them.", "values": {"sites": {"C1": {"Vzz_1e21_V_per_m2": 2.44, "asymmetry": 0.54}, "C2": {"Vzz_1e21_V_per_m2": 2.98, "asymmetry": 0.08}, "C3": {"Vzz_1e21_V_per_m2": 3.2, "asymmetry": 0.08}, "C4": {"Vzz_1e21_V_per_m2": 3.67, "asymmetry": 0.27}, "C5": {"Vzz_1e21_V_per_m2": 3.9, "asymmetry": 0.33}, "C6": {"Vzz_1e21_V_per_m2": 3.13, "asymmetry": 0.02}, "C7": {"Vzz_1e21_V_per_m2": 4.02, "asymmetry": 0.71}, "C8": {"Vzz_1e21_V_per_m2": 2.96, "asymmetry": 0.18}, "C9": {"Vzz_1e21_V_per_m2": 0.95, "asymmetry": 0.32}, "C10": {"Vzz_1e21_V_per_m2": 2.54, "asymmetry": 0.36}, "C11": {"Vzz_1e21_V_per_m2": 3.11, "asymmetry": 0.11}, "C12": {"Vzz_1e21_V_per_m2": 0.96, "asymmetry": 0.86}, "H1": {"Vzz_1e21_V_per_m2": 2.81, "asymmetry": 0.07, "isotope": "2H", "quadrupole_coupling_size_MHz": 0.194, "highest_NQR_line_MHz": 0.149}, "H2": {"Vzz_1e21_V_per_m2": 1.24, "asymmetry": 0.21, "isotope": "2H", "quadrupole_coupling_size_MHz": 0.086, "highest_NQR_line_MHz": 0.069}, "H3": {"Vzz_1e21_V_per_m2": 2.46, "asymmetry": 0.04, "isotope": "2H", "quadrupole_coupling_size_MHz": 0.17, "highest_NQR_line_MHz": 0.129}, "H4": {"Vzz_1e21_V_per_m2": 2.82, "asymmetry": 0.07, "isotope": "2H", "quadrupole_coupling_size_MHz": 0.195, "highest_NQR_line_MHz": 0.15}, "H5": {"Vzz_1e21_V_per_m2": 2.63, "asymmetry": 0.05, "isotope": "2H", "quadrupole_coupling_size_MHz": 0.182, "highest_NQR_line_MHz": 0.138}, "H6": {"Vzz_1e21_V_per_m2": 2.22, "asymmetry": 0.05, "isotope": "2H", "quadrupole_coupling_size_MHz": 0.154, "highest_NQR_line_MHz": 0.117}, "H7": {"Vzz_1e21_V_per_m2": 2.7, "asymmetry": 0.01, "isotope": "2H", "quadrupole_coupling_size_MHz": 0.187, "highest_NQR_line_MHz": 0.141}, "H8": {"Vzz_1e21_V_per_m2": 3.19, "asymmetry": 0.01, "isotope": "2H", "quadrupole_coupling_size_MHz": 0.22, "highest_NQR_line_MHz": 0.166}, "H9": {"Vzz_1e21_V_per_m2": 2.81, "asymmetry": 0.05, "isotope": "2H", "quadrupole_coupling_size_MHz": 0.194, "highest_NQR_line_MHz": 0.148}, "H10": {"Vzz_1e21_V_per_m2": 2.81, "asymmetry": 0.05, "isotope": "2H", "quadrupole_coupling_size_MHz": 0.194, "highest_NQR_line_MHz": 0.148}, "H11": {"Vzz_1e21_V_per_m2": 2.81, "asymmetry": 0.03, "isotope": "2H", "quadrupole_coupling_size_MHz": 0.194, "highest_NQR_line_MHz": 0.147}, "H12": {"Vzz_1e21_V_per_m2": 2.85, "asymmetry": 0.05, "isotope": "2H", "quadrupole_coupling_size_MHz": 0.197, "highest_NQR_line_MHz": 0.15}, "H13": {"Vzz_1e21_V_per_m2": 2.81, "asymmetry": 0.03, "isotope": "2H", "quadrupole_coupling_size_MHz": 0.194, "highest_NQR_line_MHz": 0.147}, "H14": {"Vzz_1e21_V_per_m2": 2.87, "asymmetry": 0.05, "isotope": "2H", "quadrupole_coupling_size_MHz": 0.198, "highest_NQR_line_MHz": 0.151}, "H15": {"Vzz_1e21_V_per_m2": 2.66, "asymmetry": 0.05, "isotope": "2H", "quadrupole_coupling_size_MHz": 0.184, "highest_NQR_line_MHz": 0.14}, "H16": {"Vzz_1e21_V_per_m2": 2.81, "asymmetry": 0.05, "isotope": "2H", "quadrupole_coupling_size_MHz": 0.194, "highest_NQR_line_MHz": 0.148}, "H17": {"Vzz_1e21_V_per_m2": 1.94, "asymmetry": 0.18, "isotope": "2H", "quadrupole_coupling_size_MHz": 0.134, "highest_NQR_line_MHz": 0.106}, "O1": {"Vzz_1e21_V_per_m2": 10.2, "asymmetry": 0.99, "isotope": "17O", "quadrupole_coupling_size_MHz": 6.29, "highest_NQR_line_MHz": 1.67}, "O2": {"Vzz_1e21_V_per_m2": 11.4, "asymmetry": 0.1, "isotope": "17O", "quadrupole_coupling_size_MHz": 7.08, "highest_NQR_line_MHz": 2.12}, "O3": {"Vzz_1e21_V_per_m2": -13.0, "asymmetry": 0.46, "isotope": "17O", "quadrupole_coupling_size_MHz": 8.04, "highest_NQR_line_MHz": 2.32}, "O4": {"Vzz_1e21_V_per_m2": -14.4, "asymmetry": 0.2, "isotope": "17O", "quadrupole_coupling_size_MHz": 8.89, "highest_NQR_line_MHz": 2.65}, "N": {"Vzz_1e21_V_per_m2": 2.3, "asymmetry": 0.76, "Vzz_axis": "towards a neighbouring C", "isotope": "14N", "quadrupole_coupling_size_MHz": 1.14, "highest_NQR_line_MHz": 1.07}, "S": {"Vzz_1e21_V_per_m2": -23.1, "asymmetry": 0.73, "isotope": "33S", "quadrupole_coupling_size_MHz": 38.8, "highest_NQR_line_MHz": 21.1}}}, "structure": {"cell": {"a": 8.489, "b": 7.83, "c": 9.426, "beta": 88.04}, "sites": [["C", "2a", -0.0256, 0, 0.3556], ["C", "2a", 0.0605, 0.9047, 0.2545], ["C", "2a", 0.0415, 0.0395, 0.4845], ["C", "2a", 0.1905, 0.56, 0.6716], ["C", "2a", 0.1729, 0.44, 0.132], ["C", "2a", 0.2126, 0.8508, 0.2816], ["C", "2a", 0.2667, 0.0985, 0.9854], ["C", "2a", 0.1933, 0.9845, 0.512], ["C", "2a", 0.3012, 0.4156, 0.7088], ["C", "2a", 0.2713, 0.2992, 0.1979], ["C", "2a", 0.2789, 0.8907, 0.4106], ["C", "2a", 0.3655, 0.1986, 0.0862], ["H", "2a", -0.0092, 0.3719, 0.8458], ["H", "2a", 0.0564, 0.0679, 0.9106], ["H", "2a", 0.0953, 0.777, 0.784], ["H", "2a", -0.0255, 0.1114, 0.5642], ["H", "2a", 0.236, 0.6263, 0.5772], ["H", "2a", 0.1806, 0.631, 0.8896], ["H", "2a", 0.1943, 0.2157, 0.2616], ["H", "2a", 0.2881, 0.7611, 0.789], ["H", "2a", 0.2776, 0.7757, 0.2026], ["H", "2a", 0.2601, 0.3515, 0.8057], ["H", "2a", 0.3063, 0.3235, 0.6222], ["H", "2a", 0.2435, 0.014, 0.6136], ["H", "2a", 0.42, 0.464, 0.724], ["H", "2a", 0.3962, 0.8459, 0.4333], ["H", "2a", 0.4396, 0.2863, 1.0227], ["H", "2a", 0.4451, 0.1083, 0.1348], ["H", "2a", 0.4871, 0.4855, 0.23], ["O", "2a", 0.0311, 0.456, 0.1787], ["O", "2a", 0.1187, 0.1453, 0.9821], ["O", "2a", 0.2374, 0.5305, 0.0382], ["O", "2a", 0.3237, 0.9839, 0.9113], ["N", "2a", 0.1872, 0.6895, 0.7896], ["S", "2a", 0.4003, 0.3958, 0.327]], "relaxed_in": "r²SCAN+rVV10", "starting_structure": "a measured one from the Crystallography Open Database"}, "ground_state": {"method": "r²SCAN+rVV10", "program": "dft", "energy_above_hull_meV_per_atom": 127, "magnetic_order": "none"}, "notes_on_the_results": {"notes": ["By Löwdin's projections, N's p orbital along the axis of Vzz holds 1.26 electrons, and the two across it 1.41 each on average. These counts move charge from anions to cations, so they compare only between sites with like neighbours, and to about 0.03 electron. In our tests an imbalance of under 0.2 electron followed the gradient poorly.", "Where the asymmetry is near 1, Vzz's sign and axis say little.", "The remaining notes are on the crystal's structure and ground state.", "The crystal's relaxation moved far from the starting structure.", "Its volume ends 10% smaller and its cell's a ends 6% shorter than in the measured structure from which it began. The calculation leaves out thermal and zero-point expansion."]}, "run_times": {"this_property": ["r²SCAN+rVV10 single point with electric field gradients (70 atoms, 72 k-points): 27 s on 16 vCPUs (AMD EPYC).", "r²SCAN+rVV10 single point (70 atoms, 72 k-points): 43 s on 16 vCPUs (AMD EPYC).", "Together these used 19 vCPU-minutes."]}}